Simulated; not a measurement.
{"formula": "Zr2PdZn2", "space_group": "C2/m", "property": "orbital make-up of the electronic states", "method": {"name": "r²SCAN, with Löwdin's projections of the states", "program": "our DFT code", "known_error": "In our tests on 61 crystals, our DFT code and VASP agreed within 0.05 eV on a centre and 1 point on a share nine times in ten, but another choice of orbitals often changes a share by 10 to 60% of itself, and typically moves a centre by 0.1 eV, or by 0.3 for an early metal's d and 0.7 for a metal's p."}, "notes": ["Our DFT code projects the states on free atoms' orbitals, made orthogonal by Löwdin's method, and our own script averages over energy, so counts and shares are approximate.", "A shell's centre is the mean energy of the middle 80% of its filled states, over all its element's atoms, and its marks are the means around their 10% and 90% points. Its count includes its share of the bonds, so a formally empty shell has one too.", "In our tests against measurement (in arXiv:1505.05245 and arXiv:2007.11150), r²SCAN put the d states of Zn and Cd 1.6 to 3.2 eV too high.", "Energies are from the Fermi level, and states are counted down to −12 eV, or −17 for Zr 4d and Zn 3d. A shell may have gaps between its marks, so its centre is a mean and needn't be a level. Weight in a distant band can pull a mark far out, and the centre too.", "Densities of states are of both spins, and are converged to about 5%, except beside narrow peaks and in dips. Those at the Fermi level are averaged over about 0.1 eV, so beside a steep edge they take in its tail.", "The rest of the states lies in shells that aren't named, such as most elements' outer s, or in no orbital, as between the atoms. Most metals' empty p shells aren't projected on, so their neighbours' counts and shares take in part of that weight."], "caution": "The crystal's structure or ground state is in some doubt; see the notes after the results.", "structure": {"cell": {"a": 9.966, "b": 4.4, "c": 8.606, "beta": 110.09}, "sites": [["Zr", "4i", 0.0255, 0, 0.339], ["Zr", "4i", 0.1734, 0, 0.0887], ["Pd", "4i", 0.267, 0, 0.6737], ["Zn", "4i", 0.3652, 0, 0.4251], ["Zn", "4i", 0.4722, 0, 0.1276]], "relaxed_in": "r²SCAN", "starting_structure": "a calculated one from the Alexandria database"}, "values": {"filled_shells": {"Zr 4d": {"electrons_per_atom": 3.3, "centre_eV": -1.78, "lower_mark_eV": -5.0, "upper_mark_eV": -0.3}, "Pd 4d": {"electrons_per_atom": 9.3, "centre_eV": -3.51, "lower_mark_eV": -4.9, "upper_mark_eV": -2.3}, "Zn 3d": {"electrons_per_atom": 9.9, "centre_eV": -7.34, "lower_mark_eV": -7.7, "upper_mark_eV": -7.0}}, "states_at_the_fermi_level_per_eV_per_atom": 0.76, "mean_states_per_eV_per_atom_in_ranges_from_the_fermi_level": {"−1.5 to 0 eV": 0.72, "−0.3 to 0 eV": 0.68, "0 to 0.3 eV": 0.77, "0 to 1.5 eV": 0.65}, "shares_at_the_fermi_level_percent": {"Zr 4d": 69, "Pd 4d": 7, "Zn 3d": 1, "the rest": 23}, "states_at_the_fermi_level_per_eV_per_atom_of_its_element": {"Zr 4d": 1.31, "Pd 4d": 0.27, "Zn 3d": 0.02}}, "ground_state": {"method": "r²SCAN", "program": "our DFT code", "energy_above_hull_meV_per_atom": 104, "magnetic_order": "none"}, "notes_on_the_results": {"notes": ["Within 1.5 eV of the Fermi level the density of states, per eV and atom and averaged over about 0.1 eV, is highest (0.91) at −0.70 eV. It stays above half of that from −1.93 to +1.33 eV, which reaches beyond those 1.5 eV. Within 1.5 eV of the Fermi level it is lowest (0.42) at +1.40 eV.", "The remaining notes are on the crystal's structure and ground state.", "Started from a learned potential's guess instead, DFT relaxes the crystal into another form, with space group C2/m and 17.99 Å³ per atom, which is 5 meV per atom lower, and which the energy above the hull doesn't count."]}, "run_times": {"this_property": ["Our DFT code, r²SCAN single point with density of states (10 atoms, 405 k-points, 2,312-point k-mesh for the density of states): 29 s on 16 vCPUs (AMD EPYC)."]}}